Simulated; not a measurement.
{"formula": "K2AuI", "space_group": "P2_1/m", "property": "band gap", "method": {"name": "HSE06, without phonons or spin–orbit coupling, but for the values that name the coupling", "program": "dft", "known_error": "In our tests on 150 semiconductors to which it gave 1 to 4 eV, HSE06 missed the measured gap by 0.3 eV on average, and was up to about 1 eV too narrow in ionic ones."}, "notes": ["HSE06's band edges were sought on its k-mesh, at points where the ground state's bands lie at or near their edges, and where its own levels pointed to a narrower gap. So a place that symmetry doesn't fix is usually taken from those bands, and is only rough.", "The change that spin–orbit coupling makes to the gap is from HSE06 made self-consistent with it.", "Coordinates of k are in the reciprocal axes of the conventional cell."], "values": {"band_gap_eV": 1.46, "gap_type": "indirect", "valence_top_at": "near k = (0.11, 0.02, −0.36)", "conduction_bottom_at": "near k = (0.5, 0.35, −0.5)", "least_direct_gap_eV": 1.71, "least_direct_gap_at": "near k = (0.17, 0, −0.42)", "band_gap_with_spin_orbit_eV": 1.42, "least_direct_gap_with_spin_orbit_eV": 1.71}, "structure": {"cell": {"a": 6.698, "b": 4.884, "c": 9.128, "beta": 102.71}, "sites": [["K", "2e", 0.1708, 0.25, 0.1414], ["K", "2e", 0.3019, 0.25, 0.6885], ["Au", "2e", 0.6206, 0.25, 0.0355], ["I", "2e", 0.7761, 0.25, 0.5946]], "relaxed_in": "r²SCAN+rVV10", "starting_structure": "a calculated one from the Alexandria database"}, "ground_state": {"method": "r²SCAN+rVV10", "program": "dft", "energy_above_hull_meV_per_atom": 40, "band_gap_eV": 1.44, "band_gap_with_spin_orbit_eV": 1.39, "magnetic_order": "none"}, "run_times": {"this_property": ["HSE06 single point with band energies, 2 runs (8 atoms): 11 s (18 k-points, bands at 3 k-points) and 32 s (48 k-points, bands at 9 k-points) on 16 vCPUs (AMD EPYC).", "HSE06+SOC single point with band energies (8 atoms, 18 k-points, bands at 3 k-points): 63 s on 16 vCPUs (AMD EPYC).", "Together these used 28 vCPU-minutes."]}}